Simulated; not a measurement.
{"series": "Exchange of OMe in Ti(OMe)3Z with NH3, in the gas", "what_changes": "the ligand Z, which stays", "about": "These values are gathered from the members' own records, and the series may have further members that aren't given here. A pair of members is compared in the methods that have both. The methods disagree on it if two put it in opposite orders, each by more than any stated margin, and it's otherwise too close to tell if one is within that margin. Signs are counted likewise. A percentage is null where the mean size is within the margin. Agreement between methods doesn't show that they're right.", "quantities": [{"quantity": "the reaction's enthalpy at 298 K, in kJ/mol", "methods_and_checks": ["Single points, in Gaussian bases, on PBE0-D3(BJ) structures, with shared vibrational and spin–orbit terms. CCSD(T) is in a triple-zeta basis, with MP2's correction to quadruple zeta. A member may never have been made. The check that follows covers only the members that are marked as within it. On 30 measured exchange enthalpies (nearly all the mean, per ligand, of replacing all of a centre's halides, methyls or hydrides with HF or water), ωB97M-V is off by a mean of 5 kJ/mol (11%), and passes the marks that were set beforehand."], "members": [{"member": "TiCp(OMe)3 (Z = Cp)", "ωB97M-V": 61.1, "PBE0-D3(BJ)": 62.0, "r²SCAN-D4": 68.3, "ωB97M(2)": 63.9, "CCSD(T)": 61.8}, {"member": "Ti(C5Me5)(OMe)3 (Z = C5Me5, pentamethylcyclopentadienyl)", "ωB97M-V": 61.3, "PBE0-D3(BJ)": 61.7, "r²SCAN-D4": 68.6, "ωB97M(2)": 63.8, "CCSD(T)": 61.9}, {"member": "Ti(OMe)4 (Z = OMe, methoxo)", "ωB97M-V": 64.4, "PBE0-D3(BJ)": 65.1, "r²SCAN-D4": 70.5, "ωB97M(2)": 68.1, "CCSD(T)": 65.8}], "agreement": {"margin": 4.0, "all methods": {"on_each_member's_sign": {"agree": 3, "disagree": 0}, "on_each_pair's_order": {"agree": 0, "disagree": 0, "too_close_to_tell": 3}}, "PBE0-D3(BJ) against ωB97M-V": {"on_each_member's_sign": {"agree": 3, "disagree": 0}, "on_each_pair's_order": {"agree": 0, "disagree": 0, "too_close_to_tell": 3}, "mean_difference": 0.667, "mean_absolute_difference_as_percent_of_the_mean_size": 1.1, "mean_absolute_difference_in_changes_between_members_as_percent_of_their_mean_size": null}, "r²SCAN-D4 against ωB97M-V": {"on_each_member's_sign": {"agree": 3, "disagree": 0}, "on_each_pair's_order": {"agree": 0, "disagree": 0, "too_close_to_tell": 3}, "mean_difference": 6.87, "mean_absolute_difference_as_percent_of_the_mean_size": 11.0, "mean_absolute_difference_in_changes_between_members_as_percent_of_their_mean_size": null}, "ωB97M(2) against ωB97M-V": {"on_each_member's_sign": {"agree": 3, "disagree": 0}, "on_each_pair's_order": {"agree": 0, "disagree": 0, "too_close_to_tell": 3}, "mean_difference": 3.0, "mean_absolute_difference_as_percent_of_the_mean_size": 4.8, "mean_absolute_difference_in_changes_between_members_as_percent_of_their_mean_size": null}, "CCSD(T) against ωB97M-V": {"on_each_member's_sign": {"agree": 3, "disagree": 0}, "on_each_pair's_order": {"agree": 0, "disagree": 0, "too_close_to_tell": 3}, "mean_difference": 0.9, "mean_absolute_difference_as_percent_of_the_mean_size": 1.4, "mean_absolute_difference_in_changes_between_members_as_percent_of_their_mean_size": null}}}, {"quantity": "the saddle point's enthalpy over the separate reactants at 298 K, in kJ/mol", "methods_and_checks": ["Single points, in Gaussian bases, on PBE0-D3(BJ) structures, with shared vibrational and spin–orbit terms. CCSD(T) is in a triple-zeta basis, with MP2's correction to quadruple zeta. A member may never have been made. The check that follows covers only the members that are marked as within it. A check on 9 measured activation energies (of β-hydride elimination from alkyls of B, Al and Ga, and of the decay of SiH4, Si2H6 and GeH4) missed its marks, as only 5 gave a saddle in PBE0. With ωB97M-V added for such saddles, 9 of the same cases give one, and ωB97M-V is off by a mean of 10 kJ/mol (6.3%), and most on Si2H6, whose saddle lies under its products. Its changes between like molecules are 83% off, and too few are clear for a verdict. Any complex of the two reactants isn't calculated here. Where a Lewis acid meets a base such as NH3 or H2O, the barrier from their complex can be higher by 100 kJ/mol or more."], "members": [{"member": "TiCp(OMe)3 (Z = Cp)", "ωB97M-V": 65.8, "PBE0-D3(BJ)": 62.3, "r²SCAN-D4": 58.5, "ωB97M(2)": 65.6, "CCSD(T)": 62.8}, {"member": "Ti(C5Me5)(OMe)3 (Z = C5Me5, pentamethylcyclopentadienyl)", "note": "In enthalpy the saddle lies below the separate products, so parting those takes more than this barrier.", "ωB97M-V": 55.8, "PBE0-D3(BJ)": 53.7, "r²SCAN-D4": 48.7, "ωB97M(2)": 55.9}, {"member": "Ti(OMe)4 (Z = OMe, methoxo)", "note": "In enthalpy the saddle lies below the separate products, so parting those takes more than this barrier.", "ωB97M-V": 51.1, "PBE0-D3(BJ)": 45.8, "r²SCAN-D4": 41.7, "ωB97M(2)": 51.0, "CCSD(T)": 46.5}], "agreement": {"margin": 4.0, "all methods": {"on_each_member's_sign": {"agree": 3, "disagree": 0}, "on_each_pair's_order": {"agree": 3, "disagree": 0}}, "PBE0-D3(BJ) against ωB97M-V": {"on_each_member's_sign": {"agree": 3, "disagree": 0}, "on_each_pair's_order": {"agree": 3, "disagree": 0}, "mean_difference": -3.63, "mean_absolute_difference_as_percent_of_the_mean_size": 6.3, "mean_absolute_difference_in_changes_between_members_as_percent_of_their_mean_size": 21.8}, "r²SCAN-D4 against ωB97M-V": {"on_each_member's_sign": {"agree": 3, "disagree": 0}, "on_each_pair's_order": {"agree": 3, "disagree": 0}, "mean_difference": -7.93, "mean_absolute_difference_as_percent_of_the_mean_size": 13.8, "mean_absolute_difference_in_changes_between_members_as_percent_of_their_mean_size": 15.6}, "ωB97M(2) against ωB97M-V": {"on_each_member's_sign": {"agree": 3, "disagree": 0}, "on_each_pair's_order": {"agree": 3, "disagree": 0}, "mean_difference": -0.0667, "mean_absolute_difference_as_percent_of_the_mean_size": 0.2, "mean_absolute_difference_in_changes_between_members_as_percent_of_their_mean_size": 2.0}, "CCSD(T) against ωB97M-V": {"on_each_member's_sign": {"agree": 2, "disagree": 0}, "on_each_pair's_order": {"agree": 1, "disagree": 0}, "mean_difference": -3.8, "mean_absolute_difference_as_percent_of_the_mean_size": 6.5, "mean_absolute_difference_in_changes_between_members_as_percent_of_their_mean_size": 10.9}}}]}